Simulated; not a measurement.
{"formula": "SrPd4P2", "space_group": "P4_2/mnm", "property": "phonon-limited electrical resistivity", "method": {"name": "Harmonic phonons and their coupling to the electrons by linear response in r²SCAN, without spin–orbit coupling, and then the Boltzmann equation, whose result our own script scales to the converged plasma energy", "program": "dft", "known_error": "In our tests it gave 0.35 to 1.6 times the measured resistivities of 37 compounds, and typically 0.85 times."}, "notes": ["The mesh of phonons stands for a supercell 11 Å wide. The electrons' smearing of 0.4 eV, with which the phonons were calculated, can hide a weak charge-density wave. For the sums over the Fermi surface, the phonons and their coupling were interpolated onto a much denser mesh.", "The resistivity that is given without an axis is the inverse of the conductivity's mean over directions, the mean free path is a mean too, and the plasma energy a root mean square.", "In our tests on 20 superconductors, λ in r²SCAN was typically 1.5 times the value inferred from experiment."], "caution": "Some of these results are doubtful; see the notes after them.", "values": {"resistivity_300K_microohm_cm": 50, "resistivity_by_axis_300K_microohm_cm": {"a": 63, "c": 35}, "resistivity_rise_300K_percent_per_K": 0.36, "resistivity_77K_microohm_cm": 9.0, "resistivity_of_8nm_wire_along_best_of_three_axes_300K_microohm_cm": 45, "current_weighted_mean_free_path_300K_nm": 3.9, "drude_lifetime_300K_fs": 7.6, "electronic_thermal_conductivity_by_wiedemann_franz_300K_W_per_m_K": 15, "plasma_energy_eV": 3.6, "plasma_energy_by_axis_eV": {"a": 3.0, "c": 4.6}, "root_mean_square_fermi_speed_1e6_m_per_s": 0.44, "states_of_both_spins_at_fermi_level_per_eV_per_atom": 0.43, "electron_phonon_coupling_lambda": 0.45, "transport_electron_phonon_coupling": 0.54, "phonon_energy_below_which_half_of_the_transport_coupling_lies_meV": 11, "phonon_energy_below_which_half_of_the_resistivity_at_77K_lies_meV": 8.2}, "structure": {"cell": {"a": 7.953, "c": 3.71}, "sites": [["Sr", "2a", 0, 0, 0], ["Pd", "8i", 0.1655, 0.5891, 0], ["P", "4f", 0.276, 0.276, 0]], "relaxed_in": "r²SCAN", "starting_structure": "a calculated one from the Alexandria database"}, "ground_state": {"method": "r²SCAN", "program": "dft", "energy_above_hull_meV_per_atom": 47, "magnetic_order": "none"}, "notes_on_the_results": {"notes": ["The density of states is averaged over much less than 0.1 eV, and a mean over that range differs from it.", "In μΩ cm, the resistivity is 1207 times the transport coupling, λ_tr, over the square of the plasma energy in eV, times 0.96 for how fully 300 K excites the phonons, and times 1.04 for the rest: the current favours the states that scatter least, and the bands change within kT of the Fermi level. The rise with temperature and the value at 77 K are by Ziman's formula, which at 77 K lay 10 to 80% above the full Boltzmann equation in our tests.", "The wire is a square one along c, the best of three directions at right angles, whose walls scatter every electron diffusely. Wires in other directions may differ: in our two tests on cubic metals, they gave up to 7% more in NiAl, and about twice as much in ReO₃.", "The mean free path isn't scaled to the converged plasma energy, and its convergence with the mesh for the Fermi surface wasn't checked. With an eighth of the points on the mesh for the Fermi surface, the resistivity comes out within 1%, and the wire's differs by under 1%. The density of states on the mesh for the Fermi surface is 4% below the converged one, so λ is probably about as much too low. The figure that is given for the states at the Fermi level is the converged one, and not the mesh's. The phonons' own mesh wasn't refined. At q = (0, 0, 0.5), q = (0.5, 0, 0), q = (0.5, 0, 0.5) and q = (0.5, 0.5, 0.5) in the reciprocal axes of the cell that is given, where a distortion would double the primitive cell, the phonons are merely interpolated, so an instability there could be missed.", "The remaining notes are on the crystal's structure and ground state.", "The crystal lies 47 meV per atom above another structure of this formula, one built by analogy with a form of CePt₄P₂, in space group Pnma."]}, "run_times": {"this_property": ["r²SCAN single point, 2 runs (14 atoms): 12 s (54 k-points) and 39 s (400 k-points) on 4 vCPUs (Intel Xeon 6975P-C).", "r²SCAN relaxation (14 atoms, 160 k-points, 4 steps): 25 s on 4 vCPUs (Intel Xeon 6975P-C).", "r²SCAN DFPT electron–phonon coupling with its ground state, Boltzmann resistivity and Eliashberg equations (14 atoms, 162 k-points, 6-point q-mesh, 3,072-point fine k- and q-mesh): 41 min on 60 vCPUs (Intel Xeon).", "Together these used 41 vCPU-hours."]}}